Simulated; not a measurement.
{"material": "amorphous Zr₀.₆Hf₀.₄O₂ on 4H-SiC", "family": "amorphous insulators on GaN and silicon carbide", "design": {"channel": "4H-SiC", "host": "Zr", "guest": "Hf", "share": 0.4, "nitrogen": 0}, "what": "one cell of amorphous Zr₀.₆Hf₀.₄O₂", "formula": "Hf13Zr20O66", "method": "Quenched from the melt with the learned potential PET-MAD, which also gave the vibrations, and relaxed with its cell in r²SCAN (our DFT code). The gap with vibrations is from one snapshot, so its difference from the gap at rest is noisy. A gap is at Γ. It passes over one filled level for every 20 anions, and up to as many empty ones that are spread over fewer than ten atoms. The optical permittivity is from r²SCAN in VASP.", "check_against_measurements": {"summary": "Barriers for holes were compared with 18 photoemission values from three groups, mostly of simple oxides on GaN. A change of insulator within one group's values was 0.63 eV off, against 1.03 eV for predicting no change, but among the metal oxides alone it was hardly better than predicting no change. Barriers for electrons failed the same check (1.6 eV off, no better than no change), and oxynitrides, the interface's own dipole and the other properties are unchecked.", "properties": {"barrier for holes": {"bar": "missed, with an error in a change of 0.63 eV, where 0.5 was allowed and predicting no change gives 1.03", "least_change_taken_as_resolved": "0.65 eV"}}, "failed": {"barrier for electrons": "an error in a change of 1.63 eV, against a bar of 0.50 and 1.60 for predicting no change"}}, "known_limit": "Against 12 measured cases on GaN and SiC, ten of this method's conduction edges were within about 0.8 eV, as often high as low. MgO's was about 3 eV too low, and that of an oxide of Al and Ti 1.5 eV too high. So a change in the barrier for electrons between insulators was no better than predicting none.", "caveats": ["By our own rule, a cell is partly crystallised if its cations' strongest Bragg peak is over half a perfect crystal's. Glassy ones have 0.15 to 0.4 of it, and some lie between.", "The hybrid's gaps of these glasses can miss those of real films by about 2 eV either way. Silica's is 9.9 eV against a measured 8.9 (Afanas'ev and Stesmans, 2000), and MgO's barriers on GaN are 2.3 eV for holes and 0.1 for electrons, against a measured 1.2 and 2.8 (Supardan and colleagues, 2019)."], "quench_ps": 13.8, "partly_crystallised": false, "density_g_cm3": 6.982, "optical_permittivity_zz": 4.487, "gap_ev": {"r2scan": 4.447, "hse06": 5.57, "dielectric_dependent_pbe0": 6.076, "dielectric_dependent_pbe0_with_vibrations": 5.86}, "cations": {"Hf": {"anions_around": 6.538, "median_bond_angstrom": 2.108}, "Zr": {"anions_around": 6.85, "median_bond_angstrom": 2.142}}, "largest_force_left_ev_angstrom": 0.045, "structure_from_learned_potential": {"lattice_angstrom": [[10.729, 0.0, 0.0], [0.0, 10.729, 0.0], [0.0, 0.0, 10.729]], "sites_fractional": [["Hf", 0.5844, 0.2908, 0.3408], ["Hf", 0.5825, 0.7481, 0.6736], ["Hf", 0.1244, 0.7995, 0.9439], ["Zr", 0.076, 0.1558, 0.9581], ["Zr", 0.632, 0.9998, 0.1794], ["O", 0.7487, 0.3053, 0.6695], ["O", 0.1967, 0.1771, 0.82], ["Hf", 0.6663, 0.4577, 0.77], ["O", 0.9647, 0.7196, 0.2496], ["O", 0.2356, 0.4833, 0.1624], ["O", 0.6965, 0.642, 0.019], ["O", 0.5304, 0.185, 0.488], ["O", 0.4501, 0.118, 0.7825], ["Hf", 0.076, 0.9265, 0.6579], ["O", 0.4286, 0.6392, 0.0543], ["O", 0.2328, 0.4598, 0.8024], ["O", 0.7287, 0.0884, 0.8105], ["O", 0.4898, 0.1274, 0.2504], ["Zr", 0.2476, 0.6502, 0.6778], ["O", 0.7512, 0.4032, 0.3277], ["O", 0.9153, 0.8395, 0.547], ["O", 0.7089, 0.8855, 0.0227], ["Hf", 0.0372, 0.4332, 0.8318], ["O", 0.1344, 0.5974, 0.3826], ["Zr", 0.0315, 0.4531, 0.4881], ["O", 0.8879, 0.0785, 0.0063], ["Zr", 0.73, 0.9297, 0.4551], ["Zr", 0.6075, 0.1579, 0.6675], ["O", 0.0916, 0.5846, 0.9675], ["O", 0.3211, 0.9204, 0.2912], ["O", 0.7547, 0.8003, 0.7562], ["O", 0.5745, 0.3665, 0.1635], ["O", 0.8304, 0.3104, 0.1116], ["O", 0.1371, 0.9749, 0.0333], ["O", 0.8913, 0.5945, 0.4795], ["Zr", 0.3448, 0.2922, 0.7847], ["Zr", 0.8147, 0.751, 0.136], ["O", 0.7707, 0.0793, 0.5648], ["O", 0.9311, 0.2675, 0.8466], ["O", 0.2085, 0.91, 0.7949], ["Zr", 0.2854, 0.5324, 0.9788], ["O", 0.4074, 0.6501, 0.3375], ["O", 0.066, 0.921, 0.3429], ["O", 0.8911, 0.5597, 0.1023], ["Zr", 0.766, 0.2127, 0.9565], ["Zr", 0.0605, 0.5746, 0.1726], ["Zr", 0.1864, 0.1985, 0.5307], ["O", 0.0602, 0.5708, 0.6554], ["Zr", 0.4216, 0.0344, 0.4206], ["O", 0.5444, 0.4565, 0.4368], ["O", 0.0988, 0.3395, 0.9981], ["Hf", 0.7256, 0.4749, 0.119], ["O", 0.5312, 0.334, 0.7379], ["O", 0.0002, 0.7899, 0.7812], ["O", 0.544, 0.9685, 0.5956], ["O", 0.6981, 0.583, 0.6276], ["O", 0.2434, 0.1405, 0.3568], ["Zr", 0.1652, 0.0094, 0.2234], ["Zr", 0.1885, 0.3053, 0.2305], ["O", 0.5535, 0.6163, 0.8113], ["O", 0.6027, 0.1393, 0.0393], ["O", 0.1906, 0.3659, 0.4238], ["O", 0.2873, 0.0238, 0.5701], ["O", 0.0425, 0.1675, 0.2139], ["O", 0.5217, 0.8625, 0.8252], ["Hf", 0.8849, 0.2561, 0.2829], ["Zr", 0.3668, 0.7578, 0.2008], ["Zr", 0.905, 0.1927, 0.6584], ["O", 0.3355, 0.5307, 0.5791], ["O", 0.9402, 0.8151, 0.0041], ["O", 0.0166, 0.4101, 0.2697], ["O", 0.0571, 0.3308, 0.6504], ["O", 0.4975, 0.8657, 0.1152], ["O", 0.3843, 0.3355, 0.284], ["O", 0.971, 0.0338, 0.7831], ["O", 0.1948, 0.7399, 0.1208], ["O", 0.3907, 0.3677, 0.9649], ["O", 0.7268, 0.1511, 0.2968], ["Zr", 0.8826, 0.6688, 0.675], ["Hf", 0.6999, 0.5702, 0.4255], ["Hf", 0.3546, 0.4898, 0.4039], ["Zr", 0.4491, 0.2433, 0.0962], ["O", 0.266, 0.1775, 0.1066], ["O", 0.1585, 0.7826, 0.5642], ["O", 0.6925, 0.3948, 0.9426], ["O", 0.7798, 0.8999, 0.2673], ["O", 0.9329, 0.287, 0.4655], ["O", 0.2733, 0.6938, 0.8649], ["Hf", 0.5574, 0.7484, 0.9681], ["Hf", 0.8411, 0.9273, 0.8785], ["O", 0.6684, 0.7577, 0.495], ["Hf", 0.0333, 0.7579, 0.4187], ["O", 0.8671, 0.5212, 0.7943], ["Zr", 0.3826, 0.9516, 0.7263], ["O", 0.3981, 0.7705, 0.6395], ["O", 0.6998, 0.6329, 0.2537], ["O", 0.3275, 0.278, 0.6051], ["O", 0.0388, 0.0838, 0.5639], ["O", 0.5681, 0.9376, 0.3544]]}, "structure_after_r2scan": {"lattice_angstrom": [[10.905, -0.11, -0.017], [-0.11, 10.629, -0.106], [-0.017, -0.106, 10.675]], "sites_fractional": [["Hf", 0.6016, 0.2805, 0.3426], ["Hf", 0.5812, 0.7491, 0.6746], ["Hf", 0.1205, 0.7989, 0.9448], ["Zr", 0.0773, 0.1541, 0.95], ["Zr", 0.6307, 0.9972, 0.1789], ["O", 0.7501, 0.3044, 0.6749], ["O", 0.1983, 0.1762, 0.8124], ["Hf", 0.6677, 0.458, 0.7727], ["O", 0.9597, 0.7257, 0.2488], ["O", 0.2283, 0.4961, 0.161], ["O", 0.6901, 0.6378, 0.0229], ["O", 0.534, 0.1855, 0.4908], ["O", 0.4505, 0.1215, 0.7855], ["Hf", 0.0773, 0.9316, 0.6613], ["O", 0.4231, 0.6384, 0.0518], ["O", 0.2307, 0.4558, 0.8018], ["O", 0.7277, 0.0837, 0.812], ["O", 0.4942, 0.1294, 0.2524], ["Zr", 0.2444, 0.6566, 0.6775], ["O", 0.7582, 0.4001, 0.3331], ["O", 0.9144, 0.8426, 0.5469], ["O", 0.7084, 0.8836, 0.0219], ["Hf", 0.0359, 0.4387, 0.8273], ["O", 0.1186, 0.6031, 0.3781], ["Zr", 0.0346, 0.4561, 0.485], ["O", 0.8887, 0.0805, 0.0062], ["Zr", 0.7289, 0.9286, 0.4537], ["Zr", 0.6096, 0.1559, 0.6705], ["O", 0.0876, 0.5854, 0.9665], ["O", 0.3256, 0.9176, 0.2903], ["O", 0.7522, 0.8006, 0.7568], ["O", 0.5779, 0.3631, 0.1729], ["O", 0.8286, 0.309, 0.1141], ["O", 0.1315, 0.9776, 0.0266], ["O", 0.8901, 0.5915, 0.4841], ["Zr", 0.3473, 0.2934, 0.7811], ["Zr", 0.8127, 0.7506, 0.1346], ["O", 0.7717, 0.0801, 0.565], ["O", 0.9337, 0.2723, 0.8468], ["O", 0.2094, 0.9069, 0.7943], ["Zr", 0.28, 0.5293, 0.9778], ["O", 0.4022, 0.639, 0.3394], ["O", 0.0745, 0.9271, 0.343], ["O", 0.8879, 0.5588, 0.1017], ["Zr", 0.7666, 0.211, 0.957], ["Zr", 0.0547, 0.5784, 0.1748], ["Zr", 0.1893, 0.1992, 0.5245], ["O", 0.0578, 0.5739, 0.6617], ["Zr", 0.4212, 0.035, 0.4209], ["O", 0.5493, 0.4487, 0.4383], ["O", 0.1065, 0.3371, 0.0036], ["Hf", 0.7253, 0.4727, 0.1217], ["O", 0.5322, 0.3358, 0.735], ["O", 0.9947, 0.7974, 0.7826], ["O", 0.5444, 0.9681, 0.6018], ["O", 0.6978, 0.5824, 0.6288], ["O", 0.2532, 0.1375, 0.3559], ["Zr", 0.1742, 0.0078, 0.2185], ["Zr", 0.1879, 0.3106, 0.215], ["O", 0.5537, 0.6157, 0.8106], ["O", 0.6061, 0.1386, 0.043], ["O", 0.1901, 0.3664, 0.4155], ["O", 0.2913, 0.0264, 0.572], ["O", 0.0484, 0.1645, 0.2163], ["O", 0.5175, 0.8619, 0.8293], ["Hf", 0.8936, 0.2526, 0.2794], ["Zr", 0.3639, 0.7491, 0.2037], ["Zr", 0.907, 0.1961, 0.6552], ["O", 0.3209, 0.5326, 0.5757], ["O", 0.9374, 0.8142, 0.005], ["O", 0.0147, 0.4094, 0.2661], ["O", 0.0574, 0.3344, 0.6482], ["O", 0.4985, 0.8595, 0.1211], ["O", 0.3739, 0.3386, 0.2639], ["O", 0.9709, 0.0393, 0.7839], ["O", 0.1916, 0.7512, 0.1242], ["O", 0.3896, 0.3668, 0.966], ["O", 0.7338, 0.1462, 0.2982], ["Zr", 0.8803, 0.6698, 0.6756], ["Hf", 0.7045, 0.5658, 0.4282], ["Hf", 0.3669, 0.4751, 0.4084], ["Zr", 0.4492, 0.2427, 0.0975], ["O", 0.2685, 0.1705, 0.1033], ["O", 0.1543, 0.7857, 0.5646], ["O", 0.6908, 0.3909, 0.9442], ["O", 0.7768, 0.899, 0.2669], ["O", 0.9331, 0.2872, 0.4644], ["O", 0.2679, 0.6934, 0.8677], ["Hf", 0.5561, 0.7464, 0.9694], ["Hf", 0.8428, 0.9271, 0.8797], ["O", 0.6657, 0.7564, 0.4962], ["Hf", 0.0302, 0.7666, 0.4171], ["O", 0.8661, 0.5238, 0.7954], ["Zr", 0.3832, 0.9518, 0.7279], ["O", 0.3981, 0.7699, 0.6402], ["O", 0.7027, 0.6296, 0.2574], ["O", 0.3295, 0.2852, 0.5983], ["O", 0.0426, 0.0864, 0.5646], ["O", 0.5691, 0.9405, 0.3572]]}, "run_times": ["r²SCAN and HSE06 on the channel's crystal in our DFT code (8 atoms): 8 s on 16 vCPUs (Intel Xeon).", "melt, quench and vibrations of the glass with PET-MAD, 6 runs (99 atoms): 1,718 to 1,877 s each on 4 vCPUs (AMD EPYC).", "r²SCAN relaxation of the glass in our DFT code, 6 runs (99 atoms): 141 to 843 s each on 16 vCPUs (AMD EPYC, Intel Xeon).", "levels of the glass in our DFT code, once with HSE06 and twice with dielectric-dependent PBE0, 6 runs (99 atoms): 269 to 452 s each on 16 vCPUs (AMD EPYC).", "melt and quench of the insulator on the channel with PET-MAD, 10 runs (270 atoms): 1,110 to 1,715 s each on 16 vCPUs (AMD EPYC).", "r²SCAN relaxation of the stack in our DFT code, 10 runs (366 atoms): 184 to 446 s each on 16 vCPUs (AMD EPYC)."]}